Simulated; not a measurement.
{"material": "amorphous SiO₂/largely crystalline HfO₂ with an oxide layer of 75% Ce and 25% Ta", "family": "dipole layers between amorphous silica and largely crystalline hafnia", "design": {"dopant": "Ce", "codopant": "Ta", "share": 25}, "added_cations_1e14_per_cm2": {"Ce": 5.44, "Ta": 1.81}, "method": "Learned potentials made this structure. NEP89 quenched the two films, and PET-MAD relaxed them, and then, with every mass set to 25 u, melted the middle of the stack at 5000 K, held it at 3200 K for 4.5 ps, cooled it to 1400 K in 9 ps and then to 100 K, and relaxed it. r²SCAN at 500 eV (PAW, Γ point, dipole correction) then relaxed it for up to 12 steps, towards 0.12 eV/Å. Atoms tagged 0 stayed where the potentials put them, and those tagged 2 moved as one body. The undoped stacks' and crystalline oxides' values were calculated beforehand in the DFT code, with the same PAW files. A threshold shift is the vacuum step of a blank, which is the same stack with a layer of HfO₂, less this stack's.", "check_against_measurements": "This method missed its check: for six elements, differences between mean shifts were 0.32 V off, where 0.25 was allowed and predicting no change gives 0.44. That supports a large change's direction, and not its size. The other quantities are unchecked. No measured shift was compared for Ce.", "limits": "There is no silicon channel, gate metal or fixed charge, and the layer was put at the interface by hand. The potentials have no explicit long-range electrostatics. PET-MAD's energies favour large dipoles more than r²SCAN's do, so it probably exaggerates differences between layers. The slab's free faces can set its gap. The melt's height is fixed by an assumed volume for each oxide, which the added thickness mostly repeats.", "note": "This is one small glass. Its step scatters from glass to glass by 0.6 to 1.2 V, depending on the layer, so only the mean of many is a prediction. A state's shares are as the DFT code divides it among the atoms, and another division would give other shares.", "zero_of_the_shifts": "The blank only adds HfO₂ to HfO₂, which should shift nothing, yet its vacuum step lies 0.26 ± 0.05 V from that of the stack with no layer, for an unknown cause. So the zero of these shifts is unsure by about that much, and those from the blank were mostly more negative than the measured ones.", "threshold_shift_of_all_cells_V": {"mean": -0.373, "standard_error": 0.055, "cells": 120, "mean_from_the_stack_with_no_layer": -0.098}, "r2SCAN": {"vacuum_step_hafnia_less_silica_eV": -0.837, "slab_gap_eV": 1.624, "highest_filled_state_shares": {"O": 0.95, "Si": 0.0, "Hf": 0.05, "Ce": 0.0, "Ta": 0.0}, "lowest_empty_state_shares": {"O": 0.04, "Si": 0.0, "Hf": 0.0, "Ce": 0.96, "Ta": 0.0}, "threshold_shift_V": -0.657, "largest_force_left_eV_per_angstrom": 0.085, "dopants": {"Ce": {"effective_coordination_number": 4.79, "oxygen_bond_angstrom": 2.218, "share_of_its_oxygens_on_Si": 0.2, "share_of_its_oxygens_on_Hf": 0.52}, "Ta": {"effective_coordination_number": 4.11, "oxygen_bond_angstrom": 1.87, "share_of_its_oxygens_on_Si": 0.0, "share_of_its_oxygens_on_Hf": 0.5}}, "Si_O_Si_bridges": 46, "oxygens_on_one_Si": 4, "O_O_bonds": 0}, "HSE06_on_that_structure": {"vacuum_step_hafnia_less_silica_eV": -0.875, "slab_gap_eV": 3.075}, "structure_from_the_learned_potentials": {"cell_angstrom": [10.5, 10.5, 30.0], "elements": "O Si Si O O Si Si O O Si O O Si O O O O O Si O O O O O O O O O Si O O Si O O O Si Si O O O Si O O O Si O O Si O O Si Si Si O Si O O O O Si O O Si Si Si O Si Si O O O O Hf Hf O Hf Hf O O O Hf Hf O O O O O O O O O O Hf O O O Hf Hf Hf O O O O O O Hf O Hf O O O O O O O O O Hf Hf Hf O O O Hf O O O Hf O O Hf Hf Hf O O Hf O O Hf O O Hf O Hf O Ce O O O O O Ce O Ce Ce Ce Ta O O O O O O Ta Ce O O O O", "tags": "1000101111101001001100001010101011101111000010000101110001101010001001101211121122121222121222211212211122211212112222212111111212112122221111221111111111111111111111111", "positions_angstrom": [[10.33, 10.5, 10.251], [2.773, 7.508, 6.244], [5.548, 6.995, 7.049], [3.584, 1.217, 7.99], [2.559, 1.98, 10.193], [3.217, 6.475, 8.755], [10.398, 4.887, 10.721], [2.489, 1.534, 14.603], [4.018, 10.272, 10.206], [4.48, 9.855, 11.706], [8.231, 2.531, 9.366], [2.497, 7.604, 7.844], [2.096, 0.189, 13.791], [8.548, 8.969, 6.087], [0.393, 4.509, 6.823], [10.144, 8.665, 12.185], [6.854, 7.806, 7.561], [10.115, 5.268, 9.186], [3.834, 1.232, 9.554], [4.603, 8.276, 11.783], [9.142, 8.653, 8.657], [6.147, 5.694, 6.287], [2.276, 0.732, 5.857], [8.913, 0.657, 7.624], [1.276, 4.094, 10.854], [10.33, 0.14, 5.479], [0.836, 0.42, 12.756], [8.212, 4.478, 7.53], [10.155, 10.244, 11.88], [4.796, 1.503, 5.707], [9.159, 4.035, 11.314], [2.027, 4.667, 6.777], [3.1, 6.666, 10.343], [8.66, 0.177, 12.321], [5.173, 2.092, 9.952], [0.05, 9.358, 9.077], [5.328, 3.709, 9.7], [3.478, 0.01, 12.821], [5.935, 10.485, 12.054], [2.06, 7.769, 12.315], [6.69, 4.342, 6.988], [7.545, 0.778, 5.363], [4.416, 7.71, 6.092], [2.776, 3.269, 6.367], [7.332, 0.581, 11.51], [5.593, 3.934, 8.13], [2.401, 5.958, 5.809], [9.656, 5.201, 7.639], [9.346, 6.672, 7.028], [7.268, 2.182, 11.766], [8.824, 0.057, 6.092], [2.706, 3.41, 10.948], [0.682, 7.681, 11.464], [0.849, 8.196, 9.92], [1.202, 10.078, 6.184], [2.55, 5.073, 8.265], [4.798, 6.534, 8.409], [0.028, 6.224, 11.576], [3.927, 4.261, 10.245], [6.364, 1.635, 6.12], [6.615, 4.311, 10.474], [6.475, 1.238, 7.702], [7.853, 3.303, 10.759], [3.366, 1.736, 6.474], [7.773, 1.135, 8.686], [0.888, 9.844, 7.775], [3.48, 7.103, 11.87], [8.456, 7.984, 7.352], [6.737, 3.186, 5.875], [4.051, 6.08, 12.953], [7.443, 0.163, 9.937], [1.851, 8.677, 5.591], [4.462, 3.237, 20.579], [4.517, 2.212, 24.211], [7.897, 4.527, 18.984], [7.966, 3.238, 20.569], [1.08, 8.28, 20.443], [2.766, 1.064, 24.635], [1.46, 9.398, 18.779], [9.686, 2.06, 20.756], [2.763, 10.129, 23.108], [6.269, 10.128, 23.106], [1.05, 1.551, 19.115], [4.516, 3.465, 22.629], [4.122, 3.73, 15.25], [6.268, 8.755, 24.576], [9.766, 8.754, 24.587], [8.027, 8.717, 22.624], [7.98, 9.886, 19.033], [2.764, 6.316, 24.636], [6.278, 9.833, 21.009], [4.516, 0.74, 22.82], [9.764, 4.874, 23.112], [8.016, 5.993, 22.816], [6.267, 1.063, 24.634], [6.167, 0.821, 14.574], [8.076, 8.475, 20.477], [4.516, 7.462, 24.208], [2.888, 5.775, 18.814], [1.008, 8.716, 22.624], [8.018, 3.467, 22.627], [6.081, 0.719, 17.312], [2.784, 7.249, 20.646], [2.665, 3.907, 17.704], [1.015, 0.744, 22.819], [2.763, 4.876, 23.114], [4.515, 5.99, 22.821], [0.937, 3.174, 20.44], [6.255, 4.646, 20.999], [6.268, 3.504, 24.582], [2.694, 4.568, 20.658], [8.018, 0.743, 22.816], [2.758, 9.779, 21.018], [1.021, 6.578, 18.989], [1.015, 3.465, 22.632], [2.762, 8.756, 24.576], [6.266, 6.315, 24.635], [8.018, 2.21, 24.21], [6.266, 4.877, 23.111], [6.288, 5.91, 19.268], [4.517, 8.715, 22.624], [7.751, 8.848, 16.178], [7.985, 7.139, 18.758], [6.259, 0.571, 19.41], [2.871, 0.795, 17.281], [1.892, 9.48, 14.839], [9.754, 4.629, 20.962], [8.018, 7.462, 24.207], [4.823, 8.994, 15.784], [9.762, 3.502, 24.586], [9.624, 0.704, 19.213], [2.812, 0.543, 19.404], [1.013, 7.464, 24.208], [4.841, 4.394, 18.892], [9.763, 6.311, 24.636], [9.766, 10.124, 23.11], [9.766, 1.059, 24.637], [1.014, 5.991, 22.82], [4.497, 8.351, 20.536], [6.345, 7.341, 20.728], [6.262, 2.085, 20.829], [9.693, 5.776, 19.143], [2.766, 3.505, 24.587], [1.015, 2.21, 24.214], [9.866, 9.827, 20.836], [1.31, 2.367, 16.713], [6.202, 6.149, 17.058], [4.529, 1.783, 19.112], [0.076, 3.921, 18.658], [5.932, 3.929, 13.434], [7.394, 6.42, 14.75], [4.636, 2.251, 13.637], [9.738, 7.298, 20.604], [5.376, 5.472, 14.573], [2.751, 8.909, 16.761], [8.652, 3.296, 17.014], [6.291, 10.059, 15.901], [4.522, 9.723, 19.05], [4.56, 6.929, 19.01], [2.831, 6.931, 17.027], [6.628, 3.455, 16.391], [9.836, 1.328, 17.24], [9.206, 5.778, 16.978], [7.784, 6.912, 16.485], [4.702, 2.917, 17.156], [10.328, 3.421, 15.748], [3.193, 3.145, 12.442], [7.93, 1.911, 18.944], [2.75, 2.072, 20.827]]}, "structure_after_r2SCAN": {"cell_angstrom": [10.5, 10.5, 30.0], "elements": "O Si Si O O Si Si O O Si O O Si O O O O O Si O O O O O O O O O Si O O Si O O O Si Si O O O Si O O O Si O O Si O O Si Si Si O Si O O O O Si O O Si Si Si O Si Si O O O O Hf Hf O Hf Hf O O O Hf Hf O O O O O O O O O O Hf O O O Hf Hf Hf O O O O O O Hf O Hf O O O O O O O O O Hf Hf Hf O O O Hf O O O Hf O O Hf Hf Hf O O Hf O O Hf O O Hf O Hf O Ce O O O O O Ce O Ce Ce Ce Ta O O O O O O Ta Ce O O O O", "tags": "1000101111101001001100001010101011101111000010000101110001101010001001101211121122121222121222211212211122211212112222212111111212112122221111221111111111111111111111111", "positions_angstrom": [[10.303, 10.501, 10.247], [2.773, 7.508, 6.244], [5.548, 6.995, 7.049], [3.584, 1.217, 7.99], [2.538, 2.047, 10.162], [3.217, 6.475, 8.755], [10.394, 4.914, 10.725], [2.428, 1.587, 14.602], [3.942, 10.303, 10.223], [4.416, 9.895, 11.719], [8.246, 2.525, 9.364], [2.497, 7.604, 7.844], [2.021, 0.245, 13.792], [8.548, 8.969, 6.087], [0.393, 4.509, 6.823], [10.155, 8.688, 12.206], [6.854, 7.806, 7.561], [10.115, 5.268, 9.186], [3.807, 1.263, 9.556], [4.579, 8.321, 11.805], [9.142, 8.653, 8.657], [6.147, 5.694, 6.287], [2.276, 0.732, 5.857], [8.913, 0.657, 7.624], [1.295, 4.173, 10.86], [10.33, 0.14, 5.479], [0.765, 0.486, 12.755], [8.212, 4.478, 7.53], [10.11, 10.259, 11.877], [4.796, 1.503, 5.707], [9.176, 4.03, 11.315], [2.027, 4.667, 6.777], [3.111, 6.684, 10.34], [8.595, 0.126, 12.313], [5.159, 2.102, 9.959], [0.05, 9.358, 9.077], [5.335, 3.717, 9.702], [3.405, 0.039, 12.832], [5.853, 10.576, 12.051], [2.053, 7.758, 12.315], [6.69, 4.342, 6.988], [7.545, 0.778, 5.363], [4.416, 7.71, 6.092], [2.776, 3.269, 6.367], [7.286, 0.595, 11.507], [5.593, 3.934, 8.13], [2.401, 5.958, 5.809], [9.656, 5.201, 7.639], [9.346, 6.672, 7.028], [7.293, 2.192, 11.767], [8.824, 0.057, 6.092], [2.707, 3.459, 10.945], [0.674, 7.696, 11.472], [0.852, 8.209, 9.93], [1.202, 10.078, 6.184], [2.55, 5.073, 8.265], [4.798, 6.534, 8.409], [-0.019, 6.258, 11.573], [3.948, 4.292, 10.256], [6.364, 1.635, 6.12], [6.635, 4.308, 10.462], [6.475, 1.238, 7.702], [7.872, 3.303, 10.753], [3.366, 1.736, 6.474], [7.773, 1.135, 8.686], [0.888, 9.844, 7.775], [3.482, 7.116, 11.871], [8.456, 7.984, 7.352], [6.737, 3.186, 5.875], [4.055, 6.098, 12.951], [7.404, 0.172, 9.936], [1.851, 8.677, 5.591], [4.376, 3.306, 20.62], [4.428, 2.284, 24.247], [7.82, 4.615, 19.025], [7.871, 3.319, 20.606], [0.993, 8.353, 20.488], [2.677, 1.135, 24.672], [1.41, 9.448, 18.797], [9.586, 2.135, 20.794], [2.675, 10.201, 23.144], [6.18, 10.2, 23.142], [0.962, 1.609, 19.165], [4.428, 3.536, 22.666], [4.082, 3.744, 15.275], [6.18, 8.827, 24.612], [9.678, 8.826, 24.624], [7.939, 8.788, 22.661], [7.888, 9.97, 19.075], [2.676, 6.388, 24.673], [6.19, 9.901, 21.044], [4.428, 0.812, 22.857], [9.675, 4.946, 23.148], [7.927, 6.064, 22.853], [6.179, 1.135, 24.67], [6.088, 0.817, 14.604], [7.99, 8.553, 20.518], [4.427, 7.534, 24.244], [2.792, 5.851, 18.855], [0.92, 8.788, 22.661], [7.93, 3.538, 22.664], [5.988, 0.803, 17.351], [2.693, 7.315, 20.69], [2.611, 3.967, 17.725], [0.927, 0.815, 22.855], [2.674, 4.947, 23.151], [4.426, 6.062, 22.858], [0.851, 3.233, 20.484], [6.162, 4.72, 21.028], [6.179, 3.576, 24.619], [2.601, 4.632, 20.668], [7.93, 0.815, 22.852], [2.659, 9.848, 21.049], [0.935, 6.662, 19.027], [0.927, 3.537, 22.668], [2.674, 8.827, 24.612], [6.178, 6.386, 24.671], [7.93, 2.282, 24.246], [6.178, 4.948, 23.148], [6.205, 5.987, 19.311], [4.429, 8.787, 22.661], [7.682, 8.903, 16.225], [7.903, 7.226, 18.789], [6.174, 0.646, 19.459], [2.794, 0.874, 17.306], [1.806, 9.555, 14.85], [9.674, 4.7, 20.991], [7.929, 7.534, 24.244], [4.724, 9.067, 15.89], [9.673, 3.574, 24.622], [9.526, 0.794, 19.255], [2.727, 0.615, 19.448], [0.924, 7.535, 24.245], [4.779, 4.452, 18.923], [9.674, 6.382, 24.673], [9.678, 10.196, 23.146], [9.678, 1.131, 24.673], [0.925, 6.063, 22.857], [4.41, 8.419, 20.579], [6.266, 7.413, 20.766], [6.172, 2.154, 20.872], [9.617, 5.854, 19.2], [2.678, 3.577, 24.623], [0.927, 2.281, 24.25], [9.793, 9.901, 20.851], [1.245, 2.423, 16.718], [6.127, 6.223, 17.102], [4.438, 1.856, 19.154], [0.008, 3.988, 18.694], [5.885, 3.91, 13.439], [7.358, 6.427, 14.816], [4.56, 2.258, 13.668], [9.647, 7.37, 20.655], [5.38, 5.466, 14.596], [2.629, 8.969, 16.806], [8.595, 3.391, 17.054], [6.212, 10.106, 15.97], [4.439, 9.796, 19.095], [4.466, 6.992, 19.062], [2.743, 6.989, 17.07], [6.559, 3.551, 16.406], [9.754, 1.424, 17.28], [9.149, 5.85, 17.031], [7.722, 6.979, 16.553], [4.649, 2.99, 17.221], [10.273, 3.496, 15.782], [3.165, 3.159, 12.435], [7.83, 2.004, 18.974], [2.671, 2.136, 20.872]]}, "run_times": ["melt and quench of 2 cells with the learned potential PET-MAD, 64 runs (169 atoms): 2,068 to 5,326 s each on 4 vCPUs (AMD EPYC, Intel Xeon).", "r²SCAN relaxation, 127 runs (169 atoms): 461 to 5,617 s each on 16 vCPUs (AMD EPYC, Intel Xeon).", "HSE06 single point, 4 runs (169 atoms): 771 to 1,297 s each on 16 vCPUs (AMD EPYC, Intel Xeon)."]}